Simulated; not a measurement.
{"formula": "TiFeNiZn", "space_group": "F-43m", "property": "Bader charges", "method": {"name": "r²SCAN, with Bader's analysis of the density", "program": "our DFT code", "known_error": "In our tests on over 100 crystals, our DFT code's and VASP's mean charges of an element differed by 0.01 e in the median, and by about 0.3 e at most, in perchlorates, where our DFT code's match a calculation with all the electrons."}, "notes": ["A Bader charge is not an oxidation state: in a salt it's usually smaller, and in an alloy it also counts how the atoms share the space.", "Our own script averages the atoms' charges, and gives any maximum of the density on a bond between two like atoms of a non-metal or metalloid to those atoms.", "Electrons between the atoms, as in an electride, count as an atom's unless the density has a maximum there.", "The remaining notes are on the crystal's structure and ground state.", "r²SCAN puts the magnetic metals Cr, Fe and Co too low in energy beside many of their compounds, so one that has been made can seem unstable, most of all where that element is among its competing phases.", "r²SCAN can give a metal moments that are too large, or that the real one lacks, and can choose the wrong order."], "caution": "The crystal's structure or ground state is in some doubt; see the notes after the results.", "values": {"mean_charges_e": {"Ti": 1.32, "Fe": -0.39, "Ni": -0.78, "Zn": -0.15}, "mean_basin_volumes_Å3": {"Ti": 9.6, "Fe": 13.6, "Ni": 14.2, "Zn": 12.7}}, "structure": {"cell": {"a": 5.853}, "sites": [["Ti", "4a", 0, 0, 0], ["Fe", "4c", 0.25, 0.25, 0.25], ["Ni", "4d", 0.75, 0.75, 0.75], ["Zn", "4b", 0.5, 0.5, 0.5]], "relaxed_in": "r²SCAN", "starting_structure": "a calculated one from the Open Quantum Materials Database"}, "ground_state": {"method": "r²SCAN", "program": "our DFT code", "energy_above_hull_meV_per_atom": 109, "magnetic_order": "antiferromagnetic"}, "notes_on_the_results": {"notes": ["The remaining notes are on the crystal's structure and ground state.", "In its magnetic order, a distortion strains the crystal by up to 1.8%, which is averaged out in the structure that is given."]}, "run_times": {"this_property": ["Our DFT code, r²SCAN single point with Bader charges (8 atoms, 864 k-points, spin-polarised): 2.5 min on 4 vCPUs (AMD EPYC)."]}}